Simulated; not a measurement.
{"formula": "C2H6CsF2Ga", "space_group": "C2/c", "property": "band gap", "method": {"name": "HSE06, without phonons or spin–orbit coupling, but for the values that name the coupling", "program": "dft"}, "values": {"band_gap_eV": 6.09, "gap_type": "direct", "valence_top_at": "Γ", "conduction_bottom_at": "Γ", "least_direct_gap_eV": 6.09, "band_gap_with_spin_orbit_eV": 6.09}, "structure": {"cell": {"a": 19.086, "b": 8.856, "c": 7.966, "beta": 112.22}, "sites": [["Cs", "8f", 0.1618, 0.146, 0.2589], ["Ga", "8f", 0.1211, 0.2839, 0.7271], ["C", "8f", 0.0273, 0.2918, 0.5111], ["C", "8f", 0.1786, 0.4395, 0.9008], ["H", "8f", 0.0207, 0.3071, 0.9476], ["H", "8f", 0.0203, 0.1829, 0.4417], ["H", "8f", 0.0261, 0.3815, 0.4161], ["H", "8f", 0.1424, 0.5059, 0.9515], ["H", "8f", 0.2072, 0.4829, 0.3411], ["H", "8f", 0.2221, 0.3848, 1.0168], ["F", "8f", 0.1091, 0.1266, 0.868], ["F", "8f", 0.1925, 0.1861, 0.6553]], "relaxed_in": "r²SCAN+rVV10", "starting_structure": "a calculated one from the Materials Project"}, "ground_state": {"method": "r²SCAN+rVV10", "program": "dft", "energy_above_hull_meV_per_atom": 54, "band_gap_eV": 5.14, "magnetic_order": "none"}, "notes_on_the_results": {"notes": ["Spin–orbit coupling doesn't change the gap in r²SCAN on this structure, and so is taken not to change HSE06's."], "on_the_method": {"known_error": "In our tests on 19 halides to which it gave over 6 eV, HSE06 was 2 eV narrower than the measured gap on average."}}, "run_times": {"this_property": ["HSE06 single point with band energies (48 atoms, 12 k-points, bands at 4 k-points): 55 s on 16 vCPUs (AMD EPYC).", "r²SCAN single point, 2 runs (48 atoms): 10 s (16 k-points) and 17 s (60 k-points) on 16 vCPUs (AMD EPYC).", "r²SCAN single point with band energies, 2 runs (48 atoms, 16 k-points): 11 s (bands at 5 k-points) and 20 s (bands at 46 k-points) on 16 vCPUs (AMD EPYC).", "r²SCAN+SOC single point with band energies (48 atoms, 16 k-points, with a search for the band edges over many further k-points): 48 s on 16 vCPUs (AMD EPYC).", "Together these used 43 vCPU-minutes.", "Of these, the runs added for a study of the band edges with spin–orbit coupling (methods run: r²SCAN, r²SCAN+SOC) used 28 vCPU-minutes.", "A calculation may also rest on runs that weren't added for it."]}}